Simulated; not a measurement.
{"material": "amorphous In₄₁Si₂₄Sn₂₃Mg₁₂ oxide", "nominal_atomic_percent": {"In": 15.33, "Mg": 4.49, "O": 62.62, "Si": 8.97, "Sn": 8.6}, "how_its_cells_were_made": "The learned potential PET-MAD-S 1.6 cooled 6 melts of about 100 atoms (starting temperature 3700 to 4100 K) at 82 to 91 K/ps, with its pressure corrected to DFT's, to 45% of their starting temperature, and then to 300 K in a few ps. VASP, in r²SCAN+rVV10 without spin, then relaxed each glass's atoms and volume at 0 K. Springs kept the hot anions from pairing. So fast a quench leaves more disorder than a real glass has, and the composition may really crystallise or unmix.", "cell": "Number 3 of 6. One cell's values scatter about the glass's.", "atoms_in_the_cell": {"In": 14, "Mg": 5, "O": 60, "Si": 9, "Sn": 8}, "structure": {"method": "A learned potential's quench, last relaxed in r²SCAN+rVV10 by our DFT code.", "cubic_cell_side_angstrom": 10.711, "positions_angstrom": {"In": [[5.24, 8.41, 6.22], [7.35, 0.35, 1.08], [1.38, 8.59, 5.09], [2.71, 5.69, 5.06], [2.19, 1.36, 9.45], [4.06, 6.45, 2.36], [7.69, 2.96, 9.65], [2.69, 7.19, 9.66], [0.9, 4.31, 10.07], [8.26, 8.76, 9.12], [7.96, 10.68, 4.41], [4.49, 2.84, 5.64], [7.23, 5.9, 8.13], [0.68, 3.27, 5.18]], "Mg": [[8.23, 3.0, 5.46], [9.93, 3.63, 2.46], [9.16, 8.38, 1.55], [0.42, 0.82, 3.79], [4.8, 10.48, 9.1]], "O": [[4.23, 0.89, 5.65], [5.92, 10.05, 7.42], [10.64, 4.81, 6.87], [4.58, 6.57, 4.53], [9.89, 10.46, 5.04], [5.99, 2.32, 0.92], [3.97, 8.75, 9.84], [8.52, 10.35, 7.68], [8.01, 4.04, 2.04], [9.63, 6.8, 2.82], [3.31, 9.24, 5.96], [6.45, 6.69, 6.35], [2.57, 3.75, 5.74], [0.89, 6.33, 9.18], [6.32, 9.22, 4.57], [1.94, 6.92, 6.47], [4.88, 3.96, 7.28], [6.36, 9.98, 10.38], [8.08, 3.99, 7.35], [9.14, 9.75, 10.69], [10.35, 0.09, 2.06], [10.01, 2.34, 6.75], [1.6, 9.89, 3.34], [6.4, 3.61, 4.84], [7.39, 4.92, 10.0], [9.03, 7.07, 8.16], [3.37, 3.1, 1.16], [2.52, 3.53, 8.85], [5.21, 8.52, 2.1], [5.26, 6.28, 0.59], [4.09, 1.16, 10.29], [1.64, 2.41, 3.26], [10.16, 7.23, 5.35], [7.75, 9.45, 2.53], [6.46, 7.72, 8.85], [2.52, 6.51, 0.93], [7.06, 7.03, 3.24], [0.15, 4.85, 1.19], [0.43, 8.29, 1.47], [7.19, 1.26, 3.0], [2.84, 4.76, 3.05], [9.75, 2.47, 4.1], [0.27, 0.65, 8.79], [3.9, 5.89, 8.66], [0.88, 2.3, 0.11], [7.35, 1.23, 5.98], [1.54, 10.41, 0.44], [9.82, 3.61, 9.18], [0.46, 8.95, 7.1], [1.52, 0.59, 5.92], [0.2, 5.02, 3.96], [8.43, 5.2, 4.78], [4.37, 2.6, 3.45], [6.74, 1.48, 8.61], [5.73, 4.95, 2.67], [3.17, 0.26, 7.99], [8.68, 1.75, 0.31], [7.72, 7.45, 0.57], [2.06, 7.17, 3.62], [4.91, 3.68, 9.81]], "Si": [[0.99, 9.78, 1.84], [7.09, 0.47, 7.4], [3.06, 0.11, 6.39], [9.69, 3.72, 7.6], [6.49, 8.53, 3.1], [9.7, 6.1, 4.3], [4.55, 2.55, 0.19], [2.98, 3.16, 2.75], [3.98, 4.3, 8.58]], "Sn": [[10.37, 0.69, 0.03], [6.31, 3.02, 2.83], [6.44, 5.68, 4.62], [10.44, 0.11, 6.96], [5.67, 8.12, 10.69], [0.91, 6.41, 2.15], [0.13, 6.87, 7.34], [7.13, 5.64, 1.18]]}}, "density": {"method": "The volume that VASP's r²SCAN+rVV10 gave after the learned potential's quench.", "known_error": "It was 4% from the measured density (root mean square) in 45 oxide glasses and dense films.", "g_per_cm3": 5.26}, "thermal_conductivity": {"method": "Calculated by the harmonic theory of Allen and Feldman, in r²SCAN+rVV10 without spin, by our plane-wave PAW DFT code. That relaxed the cell's atoms again at its volume, to 0.003 eV/Å, and found its force constants by perturbation theory, at 500 eV and Γ. They were interpolated to 4×4×4 wavevectors, with the long-ranged forces of the Born charges. A mode's diffusivity sums its couplings to the others by the heat flux, and we gave that sum's delta function a Gaussian's standard deviation of 1.2 meV, which is four spacings of the lower half of the modes. The modes have Bose–Einstein statistics, and the structure is frozen at every temperature. Anharmonicity, the long free paths of sound waves, any electrons' heat and a film's interfaces are left out.", "known_error": "It usually reads low, and it failed its check on films. For about 55 bulk oxide glasses at room temperature, it gave a median 0.8 of the measured value, and 0.65 to 1.1 for eight in ten. About a quarter of those were measured as diffusivities, which we multiplied by our own heat capacities. For 19 oxide and nitride films the median was 0.8 too, but that range was 0.5 to 1.6, and it predicted the changes between one laboratory's films no better than assuming none. In–Zn and In–Ga–Zn oxides read 0.45 to 0.75, and no oxide of Hf or Zr could be checked. Other temperatures are nearly unchecked, and the cold values can be much lower still, as Si₃N₄'s was at 100 K.", "at_300_k_w_per_m_k": 0.672, "along_x_y_and_z_at_300_k_w_per_m_k": [0.643, 0.676, 0.697], "by_temperature_w_per_m_k": {"100 K": 0.373, "150 K": 0.493, "200 K": 0.575, "250 K": 0.632, "300 K": 0.672, "400 K": 0.723, "500 K": 0.751, "600 K": 0.769}}, "dielectric_response": {"method": "Perturbation theory in r²SCAN+rVV10 by our DFT code, on a shifted 2×2×2 mesh, with the ions' part from the harmonic modes at Γ. One soft mode can dominate that part in a cell.", "known_error": "These weren't themselves checked against measurements. In 356 oxide cells both constants were a median 2% above those of a method in VASP, whose static constant erred by about 25% against measured oxides. That one was 1.6 to 1.8 times too high for five of nine films with much La or Zr, and only 0.4 to 0.6 of the four highest measured constants, those of Nb₂O₅, SrTa₂O₆, LaLuO₃ and a bismuth borate.", "electronic_dielectric_constant": 3.51, "static_dielectric_constant": 11.4, "mean_born_charges_e": {"In": 3.24, "Mg": 2.15, "O": -1.93, "Si": 3.14, "Sn": 3.93}}, "run_times": ["r²SCAN+rVV10 relaxation, perturbation theory with a field and Allen–Feldman sums in our DFT code (96 atoms): 485 s on 16 vCPUs (AMD EPYC)."]}